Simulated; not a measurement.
{"formula": "Sr4Bi2S", "space_group": "Cmce", "property": "Seebeck coefficient against doping and temperature", "of": {"carriers": "electrons"}, "method": {"name": "Boltzmann equation at a constant relaxation time, on HSE06's bands with spin–orbit coupling, as our own script fitted them to its levels and r²SCAN's", "program": "The DFT code and BoltzTraP2 26.3.1", "known_error": "In our tests on 16 doped crystals with gaps under 1 eV in r²SCAN, it missed 66 measured coefficients by 20 μV/K in the median, and nine in ten by under 70. Our checks add no k-points between the lines that a note describes, so a value can occasionally be off by several times what they show, above all where many bands cross near an edge, as in a supercell."}, "notes": ["Each mass is that of one parabolic band with as many electrons and the same conductivity or Seebeck coefficient. Those are of the electrons alone, and count the undoped crystal's own among them.", "The values without an axis are for grains of all orientations side by side.", "While one sign of carrier conducts, the coefficient depends on how the relaxation time changes with energy, and not on its length. The second set of values has scattering in proportion to the density of states, which in doped crystals missed measurements by more, nearly always falling short, and sometimes had the wrong sign.", "Doping only moves the Fermi level in the static crystal's bands, which is crude at 10²¹ per cm³. Phonon drag and polarons are left out, and whether the crystal can be so doped or so heated isn't calculated.", "The remaining notes are on the crystal's structure and ground state.", "The ground state's two gaps alone don't show whether spin–orbit coupling has inverted the bands.", "Without spin–orbit coupling, the gap in r²SCAN+rVV10 of a compound of Pb, Bi or Po can be far wider than the real one, as it is in PbTe and Bi₂Te₃.", "With spin–orbit coupling a gap in r²SCAN+rVV10 is usually too narrow, unless the bands are inverted, so it needn't be nearer the real one than the gap without."], "caution": "Some of these results are doubtful; see the notes after them.", "structure": {"cell": {"a": 7.555, "b": 16.947, "c": 8.195}, "sites": [["Sr", "8e", 0.25, 0.0196, 0.25], ["Sr", "8f", 0, 0.1776, 0.9238], ["Bi", "8f", 0, 0.1327, 0.5249], ["S", "4a", 0, 0, 0]], "relaxed_in": "r²SCAN+rVV10", "starting_structure": "a calculated one from the Alexandria database"}, "values": {"net_doping_per_cm3": [1e+18, 1e+19, 1e+20, 1e+21], "seebeck_coefficient_microvolt_per_K": {"300 K": [-204, -72, -35, null], "600 K": [-302, -137, -70, null], "900 K": [-347, -200, -108, null]}, "seebeck_coefficient_with_scattering_by_density_of_states_microvolt_per_K": {"300 K": [-148, -28, 28, null], "600 K": [-231, -67, 30, null], "900 K": [-280, -109, 17, null]}, "seebeck_coefficient_by_axis_microvolt_per_K": {"a": {"300 K": [-202, -68, -29, null], "600 K": [-296, -128, -71, null], "900 K": [-334, -192, -119, null]}, "b": {"300 K": [-203, -76, -31, null], "600 K": [-305, -140, -54, null], "900 K": [-339, -196, -77, null]}, "c": {"300 K": [-206, -73, -41, null], "600 K": [-306, -140, -82, null], "900 K": [-363, -210, -123, null]}}, "conductivity_over_relaxation_time_1e18_per_ohm_m_s": {"300 K": [0.24, 1.9, 9.3, null], "600 K": [0.2, 1.7, 8.8, null], "900 K": [0.18, 1.4, 7.9, null]}, "conductivity_over_relaxation_time_by_axis_1e18_per_ohm_m_s": {"a": {"300 K": [0.22, 1.7, 6.5, null], "600 K": [0.18, 1.5, 6.4, null], "900 K": [0.15, 1.2, 6.1, null]}, "b": {"300 K": [0.23, 1.8, 9.4, null], "600 K": [0.19, 1.6, 8.4, null], "900 K": [0.17, 1.3, 7.0, null]}, "c": {"300 K": [0.28, 2.2, 12, null], "600 K": [0.23, 2.0, 12, null], "900 K": [0.21, 1.7, 10, null]}}, "undoped_seebeck_coefficient_microvolt_per_K": {"300 K": -576, "600 K": -363, "900 K": -271}, "undoped_seebeck_coefficient_with_scattering_by_density_of_states_microvolt_per_K": {"300 K": -982, "600 K": -529, "900 K": -357}, "undoped_seebeck_coefficient_by_axis_microvolt_per_K": {"a": {"300 K": -507, "600 K": -328, "900 K": -234}, "b": {"300 K": -347, "600 K": -275, "900 K": -226}, "c": {"300 K": -897, "600 K": -477, "900 K": -341}}, "undoped_conductivity_over_relaxation_time_1e18_per_ohm_m_s": {"300 K": 3.6e-06, "600 K": 0.0046, "900 K": 0.067}, "undoped_conductivity_over_relaxation_time_by_axis_1e18_per_ohm_m_s": {"a": {"300 K": 3.5e-06, "600 K": 0.0042, "900 K": 0.06}, "b": {"300 K": 3.9e-06, "600 K": 0.0047, "900 K": 0.066}, "c": {"300 K": 3.5e-06, "600 K": 0.0049, "900 K": 0.074}}, "undoped_carriers_of_each_sign_per_cm3": {"300 K": 11000000000000.0, "600 K": 1.8e+16, "900 K": 3.4e+17}, "fermi_level_above_the_conduction_band_bottom_eV": {"300 K": [0.02, 0.14, 0.41, null], "600 K": [-0.05, 0.11, 0.39, null], "900 K": [-0.13, 0.06, 0.34, null]}, "conductivity_mass_in_electron_masses": {"300 K": [0.12, 0.15, 0.3, null], "600 K": [0.14, 0.17, 0.32, null], "900 K": [0.18, 0.2, 0.36, null]}, "seebeck_mass_in_electron_masses": {"300 K": [0.1, 0.12, 0.25, null], "600 K": [0.11, 0.12, 0.26, null], "900 K": [0.14, 0.15, 0.28, null]}, "highest_power_factor_over_relaxation_time_1e10_W_per_m_K2_s": {"300 K": 1.7, "600 K": 6.2, "900 K": 13}, "doping_at_that_power_factor_per_cm3": {"300 K": 2e+20, "600 K": 2e+20, "900 K": 3e+20}, "seebeck_coefficient_at_that_power_factor_microvolt_per_K": {"300 K": -35, "600 K": -65, "900 K": -91}, "with_a_coefficient_of_at_least_100_microvolt_per_K": {"highest_power_factor_over_relaxation_time_1e10_W_per_m_K2_s": {"300 K": 1.1, "600 K": 3.2, "900 K": 11}, "doping_at_that_power_factor_per_cm3": {"300 K": 3e+18, "600 K": 1e+19, "900 K": 2e+20}, "seebeck_coefficient_at_that_power_factor_microvolt_per_K": {"300 K": -132, "600 K": -133, "900 K": -100}}, "gap_of_these_bands_eV": 0.62}, "ground_state": {"method": "r²SCAN+rVV10", "program": "dft", "energy_above_hull_meV_per_atom": 58, "magnetic_order": "none"}, "notes_on_the_results": {"notes": ["The bands are r²SCAN's, corrected by a fit to HSE06's own levels at 34 k-points. Near the edges the fit misses a point that is left out of it by about 5 meV, on average.", "The bands have a gap of 0.62 eV, against a gap of 0.64 eV in r²SCAN with spin–orbit coupling. HSE06 was made self-consistent on a thin k-mesh, which can widen a narrow gap by about 0.05 eV.", "Within 0.3 eV of their bottom, the conduction bands have minima at Γ (one valley).", "The sums count the calculated bands' states within 1.2 eV of the band edges, with BoltzTraP2's limit on the Fermi function's argument (fd._FD_XMAX) set to 60. For the second set, our script finds the mean squared velocity at each energy in bins of 0.005 meV, on up to eight randomly shifted k-meshes.", "BoltzTraP2 interpolated the bands from 201 k-points that symmetry leaves distinct, and misses further points near the edges by about 2 meV. The crystal's lattice planes lie up to 8.5 Å apart, so each k-point near a band edge was put on a line of 12 across the zone, at right angles to those planes. As a check, the sums were repeated with lines of half as many, and with a Fourier series that is smoother from one line to the next, each time with other random shifts. That changes the given tables of Seebeck coefficients and conductivities by 5% or less, with a coefficient's size taken as at least 86 μV/K and at most 500.", "The undoped crystal's own electrons and holes change the coefficient by 10 μV/K or more up to 10¹⁸ per cm³ at 900 K, and the second set's often at heavier doping and lower temperature too. Those values hang on the gap, and on giving electrons and holes the same relaxation time.", "The undoped values hang on the gap, and the coefficient above all on the assumption that electrons and holes have the same relaxation time. At 300 and 600 K they hold only for a perfect crystal, since a real one's defects can outnumber so few carriers.", "A null Seebeck coefficient at one doping is where the Fermi level would lie over 0.5 eV beyond the gap, which wasn't calculated.", "The highest power factor is sought among the dopings of 10¹⁷ to 10²¹ per cm³ that give the coefficient the carriers' own sign, and leave the Fermi level within 0.5 eV of the gap. At 300, 600 and 900 K it is still rising at one of those limits. At 300, 600 and 900 K its coefficient is under 100 μV/K in size, so the carriers' own conduction of heat would leave a poor thermoelectric."]}, "run_times": {"this_property": ["r²SCAN single point, 2 runs (14 atoms): 13 s (3×3×3 k-mesh) and 24 s (90 k-points) on 4 vCPUs (AMD EPYC).", "r²SCAN single point with band energies (14 atoms, 3×3×3 k-mesh, bands at 53 k-points): 8 s on 16 vCPUs (AMD EPYC).", "r²SCAN single point with band energies, 3 runs (14 atoms, 3×3×3 k-mesh): from 14 s (bands at 6 k-points) to 18 s (bands at 9 k-points) on 4 vCPUs (AMD EPYC), summing to 48 s.", "r²SCAN+SOC single point with band energies, 5 runs (14 atoms, 3×3×3 k-mesh): from 13 s (bands at 4 k-points) to 59 s (bands at 41 k-points) on 16 vCPUs (Intel Xeon), summing to 2.8 min.", "Gaussian-process model of a hybrid's correction to the bands, 3 runs: 1 s each on 4 vCPUs (AMD EPYC), summing to 3 s.", "HSE06+SOC single point with band energies, 2 runs (14 atoms, 6 k-points, light settings): 2.0 min (bands at 12 k-points) and 4.7 min (bands at 18 k-points) on 32 vCPUs (Intel Xeon).", "r²SCAN+SOC single point with band energies, 2 runs (14 atoms, 3×3×3 k-mesh): 1.7 min (bands at 76 k-points) and 6.8 min (bands at 77 k-points) on 16 vCPUs (Intel Xeon).", "BoltzTraP2, band interpolation and Boltzmann transport, 3 runs (14 atoms, 11 bands): from 13 s to 16 s (both of those: 201 irreducible k-points) on 4 vCPUs (AMD EPYC), summing to 44 s.", "BoltzTraP2, band interpolation and search for valleys (14 atoms, 11 bands, 54 irreducible k-points): 5 s on 4 vCPUs (AMD EPYC).", "Together these used 6.8 vCPU-hours."]}}